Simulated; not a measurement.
{"formula": "NaSb3F10", "space_group": "P6_3", "property": "Bader charges", "method": {"name": "r²SCAN, with Bader's analysis of the density", "program": "our DFT code", "known_error": "In our tests on over 100 crystals, our DFT code's and VASP's mean charges of an element differed by 0.01 e in the median, and by about 0.3 e at most, in perchlorates, where our DFT code's match a calculation with all the electrons."}, "notes": ["A Bader charge is not an oxidation state: in a salt it's usually smaller, and in an alloy it also counts how the atoms share the space.", "Our own script averages the atoms' charges, and gives any maximum of the density on a bond between two like atoms of a non-metal or metalloid to those atoms.", "The values leave out spin–orbit coupling.", "The remaining notes are on the crystal's structure and ground state.", "The gap of a halide in r²SCAN is typically 25 to 35% too narrow, by our tests."], "values": {"mean_charges_e": {"Na": 0.92, "Sb": 2.25, "F": -0.77}, "mean_basin_volumes_Å3": {"Na": 8.5, "Sb": 19.2, "F": 15.3}}, "structure": {"cell": {"a": 8.226, "c": 7.634}, "sites": [["Na", "2b", "1/3", "2/3", 0], ["Sb", "6c", 0.1193, 0.3398, 0.4137], ["F", "2b", "1/3", "2/3", 0.4231], ["F", "6c", 0.0367, 0.5426, 0.8816], ["F", "6c", 0.1107, 0.8861, 0.8241], ["F", "6c", 0.1922, 0.3951, 0.1691]], "relaxed_in": "r²SCAN", "starting_structure": "a measured one from the Crystallography Open Database"}, "ground_state": {"method": "r²SCAN", "program": "our DFT code", "energy_above_hull_meV_per_atom": 0, "magnetic_order": "none"}, "notes_on_the_results": {"notes": ["The basins leave out 2% of the cell, where the density is under 0.001 electrons per bohr³."]}, "run_times": {"this_property": ["Our DFT code, r²SCAN single point with Bader charges (28 atoms, 5×5×5 k-mesh): 12 s on 16 vCPUs (AMD EPYC)."]}}